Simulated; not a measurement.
{"formula": "CaRhAuGa2", "space_group": "P4/nmm", "property": "orbital make-up of the electronic states", "method": {"name": "r²SCAN, with Löwdin's projections of the states", "program": "our DFT code", "known_error": "In our tests on 61 crystals, our DFT code and VASP agreed within 0.05 eV on a centre and 1 point on a share nine times in ten, but another choice of orbitals often changes a share by 10 to 60% of itself, and typically moves a centre by 0.1 eV, or by 0.3 for an early metal's d and 0.7 for a metal's p."}, "notes": ["Our DFT code projects the states on free atoms' orbitals, made orthogonal by Löwdin's method, and our own script averages over energy, so counts and shares are approximate.", "A shell's centre is the mean energy of the middle 80% of its filled states, over all its element's atoms, and its marks are the means around their 10% and 90% points. Its count includes its share of the bonds, so a formally empty shell has one too.", "Energies are from the Fermi level, and states are counted down to −12 eV, or −17 for Ga 4s and Ga 4p. A shell may have gaps between its marks, so its centre is a mean and needn't be a level. Weight in a distant band can pull a mark far out, and the centre too.", "Densities of states are of both spins, and are converged to about 5%, except beside narrow peaks and in dips. Those at the Fermi level are averaged over about 0.1 eV, so beside a steep edge they take in its tail.", "The rest of the states lies in shells that aren't named, such as most elements' outer s, or in no orbital, as between the atoms. Most metals' empty p shells aren't projected on, so their neighbours' counts and shares take in part of that weight.", "The empty d shell of Ca is projected on for the shares, and not for the counts.", "The d shell of Ca is wide enough to take in part of the neighbours' states, so its weight at the Fermi level can be too high.", "These states are calculated without spin–orbit coupling, which would split Au 5d."], "values": {"filled_shells": {"Rh 4d": {"electrons_per_atom": 8.5, "centre_eV": -2.51, "lower_mark_eV": -4.2, "upper_mark_eV": -1.2}, "Au 5d": {"electrons_per_atom": 9.6, "centre_eV": -5.15, "lower_mark_eV": -6.5, "upper_mark_eV": -3.7}, "Ga 4s": {"electrons_per_atom": 1.3, "centre_eV": -6.74, "lower_mark_eV": -8.8, "upper_mark_eV": -2.2}, "Ga 4p": {"electrons_per_atom": 2.3, "centre_eV": -3.14, "lower_mark_eV": -6.6, "upper_mark_eV": -0.4}}, "states_at_the_fermi_level_per_eV_per_atom": 0.46, "mean_states_per_eV_per_atom_in_ranges_from_the_fermi_level": {"−1.5 to 0 eV": 0.4, "−0.3 to 0 eV": 0.44, "0 to 0.3 eV": 0.51, "0 to 1.5 eV": 0.45}, "shares_at_the_fermi_level_percent": {"Ga 4p": 42, "Rh 4d": 21, "Ca 3d": 16, "Ga 4s": 6, "Au 5d": 5, "the rest": 9}, "states_at_the_fermi_level_per_eV_per_atom_of_its_element": {"Ca 3d": 0.37, "Rh 4d": 0.49, "Au 5d": 0.11, "Ga 4s": 0.074, "Ga 4p": 0.49}}, "structure": {"origin_choice": 2, "cell": {"a": 4.453, "c": 9.72}, "sites": [["Ca", "2c", 0.25, 0.25, 0.251], ["Rh", "2c", 0.25, 0.25, 0.6117], ["Au", "2a", 0.75, 0.25, 0], ["Ga", "2b", 0.75, 0.25, 0.5], ["Ga", "2c", 0.25, 0.25, 0.8587]], "relaxed_in": "r²SCAN", "starting_structure": "a calculated one from the Open Quantum Materials Database"}, "ground_state": {"method": "r²SCAN", "program": "our DFT code", "energy_above_hull_meV_per_atom": 95, "magnetic_order": "none"}, "notes_on_the_results": {"notes": ["Within 1.5 eV of the Fermi level the density of states, per eV and atom and averaged over about 0.1 eV, is highest (0.52) at +0.70 eV. Within 1.5 eV of the Fermi level it is lowest (0.32) at the upper end of that range."]}, "run_times": {"this_property": ["Our DFT code, r²SCAN single point with density of states, 2 runs (10 atoms, 256 k-points, 1,575-point k-mesh for the density of states): 13 to 23 s each on 16 vCPUs.", "Of these, the runs added for the analysis of the shells (methods run: r²SCAN) used 6.1 vCPU-minutes.", "Of these, the runs added for the analysis of the Fermi level (methods run: r²SCAN) used 3.5 vCPU-minutes.", "A calculation may also rest on runs that weren't added for it."]}}